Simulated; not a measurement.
{"formula": "K3Ca2MoO6", "space_group": "C2/m", "property": "electric field gradients and quadrupole couplings", "method": {"name": "r²SCAN+U (U = 2.7 eV on Mo)", "program": "dft", "known_error": "In our tests on 74 crystals, none a known magnet or with a U, 83 quadrupole couplings lay typically 10% from the measured ones, but small ones can be far off, and in four salts with nearly degenerate d orbitals Fe's Mössbauer splittings were mostly 1.6 to 3 times too large."}, "notes": ["The gradients are for atoms at rest. Vzz is the tensor's principal value of largest size. A coupling is the size of eQVzz/h, for the isotope's tabulated quadrupole moment Q (Stone, IAEA, INDC(NDS)-0833, 2021). A site's number counts its element's sites in the structure's order.", "The gradients are those of the magnetic state, whose order, uneven filling of the orbitals or slight distortion can give a site a gradient or an asymmetry that the structure's symmetry forbids. Where it makes a site's atoms differ, the largest is given. An NQR line leaves out the hyperfine field of that order, which would split it.", "The remaining notes are on the crystal's structure and ground state.", "The gap in r²SCAN+U may be too narrow, but a U on Mo or W can also open a gap in a crystal that is really a metal.", "r²SCAN+U can choose the wrong magnetic order, or give one to a crystal that really has none.", "A U can give moments to a compound with one d electron that really has none, as it does the metal SrVO₃, and VO₂, whose ions really pair."], "caution": "The crystal's structure or ground state is in some doubt; see the notes after the results.", "values": {"sites": {"K1": {"Vzz_1e21_V_per_m2": -6.81, "asymmetry": 0.42, "Vzz_axis": "at 35° to its shortest bond (to O)", "isotope": "39K", "quadrupole_coupling_size_MHz": 9.92, "highest_NQR_line_MHz": 5.11}, "K2": {"Vzz_1e21_V_per_m2": -5.14, "asymmetry": 0.11, "Vzz_axis": "along c", "isotope": "39K", "quadrupole_coupling_size_MHz": 7.5, "highest_NQR_line_MHz": 3.76}, "Ca": {"Vzz_1e21_V_per_m2": 3.43, "asymmetry": 0.23, "isotope": "43Ca", "quadrupole_coupling_size_MHz": 3.39, "highest_NQR_line_MHz": 0.722}, "Mo": {"Vzz_1e21_V_per_m2": 5.84, "asymmetry": 0.18, "isotope": "95Mo", "quadrupole_coupling_size_MHz": 3.11, "highest_NQR_line_MHz": 0.926}, "O1": {"Vzz_1e21_V_per_m2": 0.89, "asymmetry": 0.26, "isotope": "17O", "quadrupole_coupling_size_MHz": 0.548, "highest_NQR_line_MHz": 0.162}, "O2": {"Vzz_1e21_V_per_m2": 4.27, "asymmetry": 0.72, "isotope": "17O", "quadrupole_coupling_size_MHz": 2.64, "highest_NQR_line_MHz": 0.733}}}, "structure": {"cell": {"a": 5.783, "b": 10.116, "c": 6.369, "beta": 107.67}, "sites": [["K", "2a", 0, 0, 0], ["K", "4g", 0, 0.3301, 0], ["Ca", "4h", 0, 0.1698, 0.5], ["Mo", "2d", 0, 0.5, 0.5], ["O", "4i", 0.2813, 0, 0.6786], ["O", "8j", 0.2108, 0.3526, 0.6869]], "relaxed_in": "r²SCAN+U (U = 2.7 eV on Mo)", "starting_structure": "a calculated one from the Alexandria database"}, "ground_state": {"method": "r²SCAN+U", "program": "dft", "energy_above_hull_meV_per_atom": 32, "magnetic_order": "antiferromagnetic"}, "notes_on_the_results": {"notes": ["The remaining notes are on the crystal's structure and ground state.", "The lowest calculated mixture of competing phases rests on the fitted energy of Mo, with which that metal's compounds are usually off by 0.1 eV for each of its atoms, and seldom by over 0.3. Alloys and other metal-rich compounds of Mo are left out in r²SCAN+U, and one of them might lower the mixture.", "The electrons with a U may settle in several states, and this is the lowest that a search found in this cell."]}, "run_times": {"this_property": ["r²SCAN+U single point with electric field gradients (24 atoms, 120 k-points, spin-polarised): 57 s on 16 vCPUs (Intel Xeon)."]}}